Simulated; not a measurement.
{"formula": "CaBi2HfO6", "space_group": "R3", "property": "lattice thermal conductivity", "of": {"temperature_K": 600}, "method": {"name": "the phonons' Boltzmann equation with three-phonon, four-phonon and isotope scattering, and wave-like tunnelling between branches, on forces from r²SCAN", "program": "The DFT code, phono3py 4.13 and FourPhonon 1.3, with our own scripts for the force constants", "known_error": "In our tests near 300 K, some in PBEsol, crystals that were too anharmonic for this method or had imaginary modes came out at 0.3 to 4 times the measured value."}, "notes": ["The crystal is taken as perfectly ordered, and any mixing of its elements on one kind of site, as in a solid solution, would usually lower the conductivity, and greatly if their masses differ widely.", "An element's sites are numbered in the order in which the structure lists them.", "Wavevectors q are in the reciprocal axes of the conventional cell.", "The vibrations are calculated without spin–orbit coupling, which can shift them with such heavy atoms.", "The remaining notes are on the crystal's structure and ground state.", "With spin–orbit coupling a gap in r²SCAN is usually too narrow, so it needn't be nearer the real one than the gap without."], "caution": "Some of these results are doubtful; see the notes after them.", "values": {"conductivity_W_per_m_K": null}, "structure": {"cell": {"a": 5.913, "c": 14.847}, "sites": [["Ca", "3a", 0, 0, 0], ["Bi", "3a", 0, 0, 0.2172], ["Bi", "3a", 0, 0, 0.7148], ["Hf", "3a", 0, 0, 0.5053], ["O", "9b", 0.0123, 0.4195, 0.78], ["O", "9b", 0.0284, 0.7519, 0.6079]], "relaxed_in": "r²SCAN", "starting_structure": "a calculated one from the Alexandria database"}, "ground_state": {"method": "r²SCAN", "program": "dft", "energy_above_hull_meV_per_atom": 54, "magnetic_order": "none"}, "notes_on_the_results": {"notes": ["The conductivity isn't settled, since at 600 K the calculated widths of its phonons are on average 12.6% of their frequencies, and we trust this perturbation theory only up to 8%. The fitted force constants give no imaginary phonon.", "The solution itself came to 1.30 W/(m K), as a mean over directions. That and the figures below may be far off, and count as no values. In our tests, crystals that were too anharmonic mostly came out at 0.4 to 0.9 times their measured conductivities, but CuI at 4 times. The force constants were fitted to the forces in 142 randomly displaced supercells, with Born charges found by perturbation theory with r²SCAN.", "By direction, the solution came to 1.32 W/(m K) in the plane of a and b, and 1.25 along c.", "The heat capacity is 2.63 MJ/(m³ K). In displacements as large as classical thermal motion's, the cubic forces are 22% of the harmonic ones. The strongest bonds set that figure, which says little of a loosely held atom. Over all the modes, most of which carry little heat, the phonons' widths are on average 12.6% of their frequencies. Four-phonon collisions make 24% of the scattering of those that carry the heat.", "Half of the heat is carried by phonons below 38 cm⁻¹, and nine tenths below 199, in a spectrum that reaches 658 and whose widest gap runs from 604 to 649. Half is carried by free paths of over 9.2 nm, in modes that hold 0.56% of the heat capacity. Half is carried by phonons that are faster than 2.0 km/s, and half by those that live longer than 3.5 ps. These medians follow whichever modes still carry the heat, so more scattering can raise them.", "By frequency, in steps of 50 cm⁻¹ from zero, the shares of the heat are 67, 18, 3, 2, 4 and 2%, with 5% above 300. By branch, counted from the lowest at each wavevector, the first 6 carry 17, 38, 24, 1, 2 and 3%, and the other 24 together 15%.", "These are the 8 modes with the largest shares of the heat on this mesh of 729 wavevectors, each with its number of equivalent wavevectors, its frequency, speed and lifetime, and their joint share: branch 2 at q = (1/9, 0, 1/3), ×6, 24 cm⁻¹, 2.2 km/s, 22 ps, 6.4%; branch 3 at q = (1/9, 0, 0), ×6, 31 cm⁻¹, 4.3 km/s, 5.5 ps, 6.4%; branch 2 at q = (1/9, 0, 0), ×6, 17 cm⁻¹, 2.2 km/s, 19 ps, 6.0%; branch 3 at q = (0, 0, 1/3), ×2, 28 cm⁻¹, 3.5 km/s, 18 ps, 5.5%; branch 2 at q = (0, 1/9, 1/3), ×6, 24 cm⁻¹, 2.2 km/s, 13 ps, 3.8%; branch 3 at q = (0, 1/9, 1/3), ×6, 44 cm⁻¹, 4.0 km/s, 3.5 ps, 3.2%; branch 1 at q = (0, 1/9, 1/3), ×6, 23 cm⁻¹, 2.3 km/s, 7.2 ps, 2.2%; branch 3 at q = (1/9, 0, 1/3), ×6, 42 cm⁻¹, 3.8 km/s, 2.5 ps, 2.0%. The modes nearest Γ also stand for the longer waves that the mesh misses, so their shares, and those of the lowest frequencies, depend on the mesh. The four-phonon rates are sampled at random, so the lifetime and share of a mode that is scattered mostly that way can be far off.", "It would be 17% higher without four-phonon scattering, the same with one isotope of each element, and the same by relaxation times, which treat every collision as resisting the flow. Tunnelling between modes gives 52% of it, or 0.68 W/(m K), which is left out of the shares of the heat above. Our own correction for the longest sound waves, which phono3py's mesh samples poorly, gives 8% of the conductivity. In grains of 100 nm, whose walls scatter every phonon, it is 1.21 W/(m K), or 93% as much. That includes 0.68 W/(m K) of tunnelling, which was calculated again with the walls' scattering added to the modes' widths. Of the heat in those grains, tunnelling aside, half is carried below 43 cm⁻¹ and nine tenths below 221, and the lowest three branches carry 75%. With tunnelling, the conductivity within such a grain is 1.25 W/(m K) along a, 1.25 along b and 1.13 along c. Tunnelling isn't calculated again for the mean values without four-phonon scattering and with one isotope of each element, but is held at 0.68 W/(m K).", "By the fitted force constants, the lowest optical mode at Γ is 74 cm⁻¹, moving the atoms mostly perpendicular to c, with 80% of its kinetic energy on Bi (53% on Bi2 and 27% on Bi1) and 13% on Hf; and the lowest mode of the waves that double the cell, at q = (1/2, 0, 1/2), is 43 cm⁻¹, with 61% of its kinetic energy on Bi (41% on Bi2 and 19% on Bi1), 22% on Hf and 15% on O (11% on O2). A mode can be low because its atoms are heavy, so these shares needn't show which atom is held most loosely.", "At 600 K its phonons are strongly damped. Heat then also shifts their frequencies, which is left out, and can change the value by a third or more.", "A separate calculation of its harmonic spectrum, by frozen waves, found no imaginary mode at its own wavevectors.", "The remaining notes are on the crystal's structure and ground state.", "Without spin–orbit coupling, a wide gap in r²SCAN of an oxide of Bi is typically within about 10% of the measured edge of absorption."]}, "run_times": {"this_property": ["Drawing of randomly displaced supercells: 2 s on 4 vCPUs (AMD EPYC).", "r²SCAN single point, 132 runs: from 9 s (30 atoms, 4 k-points) to 24 s (50 atoms, 4 k-points) on 4 vCPUs (AMD EPYC), summing to 37 min.", "r²SCAN single point, 14 runs (50 atoms): from 10 s to 13 s (both of those: 2×2×2 k-mesh) on 16 vCPUs (AMD EPYC), summing to 2.6 min.", "r²SCAN DFPT permittivity and Born charges with their ground state (10 atoms, 4×4×4 k-mesh, further k-points of its own for the field's response): 11 s on 16 vCPUs (AMD EPYC).", "phono3py and FourPhonon, phonon Boltzmann transport with three-phonon scattering and randomly sampled four-phonon processes, after a fit of force constants to given forces (10 atoms, 729 three-phonon q-points): 6.2 min on 16 vCPUs (AMD EPYC).", "Together these used 4.8 vCPU-hours."]}}